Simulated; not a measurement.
{"formula": "Tl2Mg(CO3)2", "space_group": "R-3", "property": "orbital make-up of the electronic states", "method": {"name": "r²SCAN+rVV10, with Löwdin's projections of the states", "program": "our DFT code", "known_error": "In our tests on 61 crystals, our DFT code and VASP agreed within 0.05 eV on a centre and 1 point on a share nine times in ten, but another choice of orbitals often changes a share by 10 to 60% of itself, and typically moves a centre by 0.1 eV, or by 0.3 for an early metal's d and 0.7 for a metal's p."}, "notes": ["Our DFT code projects the states on free atoms' orbitals, made orthogonal by Löwdin's method, and our own script averages over energy, so counts and shares are approximate.", "A shell's centre is the mean energy of the middle 80% of its filled states, over all its element's atoms, and its marks are the means around their 10% and 90% points. Its count includes its share of the bonds, so a formally empty shell has one too.", "What a shell has below the lowest energy that is counted, as in the 2s bands of N, O and F, is left out, so its count can be short.", "Energies are from the valence-band top, and states are counted down to −12 eV, or −17 for Tl 6s. A shell may have gaps between its marks, so its centre is a mean and needn't be a level. Weight in a distant band can pull a mark far out, and the centre too.", "The shares of the highest filled and the lowest empty state are means over any states that are degenerate with them. Those within 0.3 eV can differ, since a flatter band nearby can outweigh that state.", "The rest of the states lies in shells that aren't named, such as most elements' outer s, or in no orbital, as between the atoms. Most metals' empty p shells aren't projected on, so their neighbours' counts and shares take in part of that weight.", "These states are calculated without spin–orbit coupling, which would split Tl 6p.", "The remaining notes are on the crystal's structure and ground state.", "The gap in r²SCAN+rVV10 is typically 20 to 30% too narrow, by our tests.", "With spin–orbit coupling a gap in r²SCAN+rVV10 is usually too narrow, so it needn't be nearer the real one than the gap without."], "values": {"filled_shells": {"Tl 6s": {"electrons_per_atom": 1.7, "centre_eV": -3.31, "lower_mark_eV": -6.4, "upper_mark_eV": -0.5}, "Tl 6p": {"electrons_per_atom": 0.7, "centre_eV": -3.37, "lower_mark_eV": -7.8, "upper_mark_eV": -1.0}, "C 2p": {"electrons_per_atom": 1.4, "centre_eV": -6.68, "lower_mark_eV": -7.3, "upper_mark_eV": -5.4}, "O 2p": {"electrons_per_atom": 4.8, "centre_eV": -3.82, "lower_mark_eV": -7.8, "upper_mark_eV": -1.1}}, "shares_within_0.3_eV_of_the_valence_band_top_percent": {"O 2p": 57, "Tl 6s": 38, "Tl 6p": 1, "the rest": 3}, "shares_within_0.3_eV_of_the_conduction_band_bottom_percent": {"Tl 6p": 84, "O 2p": 5, "C 2p": 2, "Tl 6s": 2, "the rest": 7}, "shares_of_the_highest_filled_state_percent": {"O 2p": 59, "Tl 6s": 34, "the rest": 7}, "shares_of_the_lowest_empty_state_percent": {"Tl 6p": 86, "O 2p": 4, "C 2p": 3, "the rest": 8}}, "structure": {"cell": {"a": 4.961, "c": 22.109}, "sites": [["Tl", "6c", 0, 0, 0.2152], ["Mg", "3a", 0, 0, 0], ["C", "6c", 0, 0, 0.3865], ["O", "18f", 0.047, 0.4488, 0.2789]], "relaxed_in": "r²SCAN+rVV10", "starting_structure": "a calculated one, made by putting other elements into a structure from the Materials Project or the Crystallography Open Database and relaxing it with the learned potential PET-OMat"}, "ground_state": {"method": "r²SCAN+rVV10", "program": "our DFT code", "energy_above_hull_meV_per_atom": 4, "magnetic_order": "none"}, "run_times": {"this_property": ["Our DFT code, r²SCAN+rVV10 single point with density of states (11 atoms, 6×6×6 k-mesh, 13×13×13 k-mesh for the density of states): 30 s on 16 vCPUs (Intel Xeon)."]}}